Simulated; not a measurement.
{"formula": "Sc6Rh7Al16", "space_group": "Fm-3m", "property": "electron–phonon coupling and superconductivity", "method": {"name": "Harmonic phonons and their coupling to the electrons by linear response in r²SCAN, without spin–orbit coupling, and then the isotropic Eliashberg equations, with an assumed μ* of 0.13, the conventional value (arXiv:cond-mat/9604124), which we take at the phonons' root mean square energy", "program": "dft", "known_error": "In our tests on 39 superconductors it gave 0.3 to 5.5 times the measured transition temperature, and typically 1.3 times, on 20 its λ was typically 1.5 times the value inferred from experiment, and a few metals that hardly superconduct, or don't, got transitions of up to 12 K."}, "notes": ["The mesh of phonons stands for a supercell 12 Å wide. The electrons' smearing of 0.4 eV, with which the phonons were calculated, can hide a weak charge-density wave. For the sums over the Fermi surface, the phonons and their coupling were interpolated onto a much denser mesh.", "A transition temperature of zero means that none was found down to 0.1 K.", "Our own script gets the gap at 0 K, which is Δ and not 2Δ, from the isotropic transition by Mitrović's fit, the coherence length from that gap, and the penetration depth from λ and the plasma energy, as means over directions for a crystal without defects."], "caution": "Some of these results are doubtful; see the notes after them.", "values": {"electron_phonon_coupling_lambda": 0.39, "lambda_by_the_element_that_moves": {"Sc": 0.1, "Rh": 0.18, "Al": 0.12}, "three_lowest_branches_share_of_lambda_percent": 21, "most_strongly_coupled_share_of_the_zone_that_gives_half_of_lambda_percent": 48, "superconducting_temperature_K": 0.24, "superconducting_temperature_at_other_mu_star_K": {"0.10": 0.58, "0.16": 0}, "superconducting_temperature_anisotropic_K": 0.33, "superconducting_temperature_by_mcmillans_formula_K": 0.28, "superconducting_temperature_by_allen_and_dynes_formula_K": 0.29, "superconducting_gap_meV": 0.036, "london_penetration_depth_nm": 110, "coherence_length_nm": 1200, "sommerfeld_coefficient_with_phonon_enhancement_mJ_per_K2_per_mol_of_formula_units": 34, "states_of_both_spins_at_fermi_level_per_eV_per_atom": 0.36, "plasma_energy_eV": 2.2, "root_mean_square_fermi_speed_1e6_m_per_s": 0.28, "coupling_weighted_logarithmic_mean_phonon_energy_meV": 15, "coupling_weighted_root_mean_square_phonon_energy_meV": 21, "lambda_times_mean_square_phonon_energy_meV2": 170, "phonon_energy_below_which_half_of_lambda_lies_meV": 15, "highest_phonon_energy_meV": 49}, "structure": {"cell": {"a": 12.3}, "sites": [["Sc", "24e", 0.2949, 0, 0], ["Rh", "4a", 0, 0, 0], ["Rh", "24d", 0, 0.25, 0.25], ["Al", "32f", 0.1197, 0.1197, 0.1197], ["Al", "32f", 0.3327, 0.3327, 0.3327]], "relaxed_in": "r²SCAN", "starting_structure": "a calculated one from the Materials Project"}, "ground_state": {"method": "r²SCAN", "program": "dft", "energy_above_hull_meV_per_atom": 4, "magnetic_order": "none"}, "notes_on_the_results": {"notes": ["The density of states is averaged over much less than 0.1 eV, and a mean over that range differs from it.", "The anisotropic transition temperature is from equations that let the gap vary over the Fermi surface, and follow the density of states away from the Fermi level. At a quarter of that temperature, the middle 90% of the states at the Fermi level have gaps of 0.040 to 0.059 meV, a spread of 39% of their mean. With a transition under 1 K, that spread is unsure, and isn't among the values.", "With an eighth of the points on the mesh for the Fermi surface, λ comes out 15% higher, and the transition 0.4 K higher. That is usually mostly the coarser mesh's own error, and no error bar. The full mesh's density of states is within 3% of the converged one. The phonons' own mesh wasn't refined. At q = (0.5, 0.5, 0.5) in the reciprocal axes of the cell that is given, where a distortion would double the primitive cell, the phonons are merely interpolated, so an instability there could be missed."]}, "run_times": {"this_property": ["r²SCAN single point (29 atoms, 3×3×3 k-mesh): 12 s on 4 vCPUs (AMD EPYC).", "r²SCAN single point (29 atoms, 6×6×6 k-mesh): 8 s on 16 vCPUs (AMD EPYC).", "r²SCAN relaxation (29 atoms, 5×5×5 k-mesh, 3 steps): 11 s on 16 vCPUs (AMD EPYC).", "r²SCAN DFPT electron–phonon coupling with its ground state, Boltzmann resistivity and Eliashberg equations (29 atoms, 108 k-points, 4-point q-mesh, 2,048-point fine k- and q-mesh): 4.1 h on 60 vCPUs (Intel Xeon).", "Together these used 249 vCPU-hours."]}}